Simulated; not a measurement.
{"formula": "ZnBeTe2", "space_group": "Pmn2_1", "property": "electronic permittivity and Born charges", "method": {"name": "HSE06 perturbation theory, with the ions held, on the structure from r²SCAN+rVV10", "program": "dft", "known_error": "In our tests of HSE06 on 19 crystals without moments, the electronic permittivity was typically 2% from the measured one, and at worst 35% too low."}, "notes": ["Those differ slightly, which adds to the error of any difference between the runs, and can by itself fail a check.", "The indices and the reflectance, at normal incidence, hold well below the gap and above the vibrations, and the polarisability is by Clausius and Mossotti's relation. A single permittivity is a mean over directions, and the single index and the reflectance follow from the mean electronic permittivity. The principal indices are listed lowest first, and the birefringence is their spread.", "Tensors have x along a and y in the plane of a and b, and a Born tensor is that of the atom at its site's listed position, with a row for each direction of the field. An element's sites are numbered in the structure's order.", "The structure's stability wasn't tested in HSE06.", "The values leave out spin–orbit coupling.", "The remaining notes are on the crystal's structure and ground state.", "The gap in r²SCAN+rVV10 is typically 20 to 30% too narrow, by our tests.", "With spin–orbit coupling a gap in r²SCAN+rVV10 is usually too narrow, so it needn't be nearer the real one than the gap without."], "caution": "Some of these results are doubtful; see the notes after them.", "structure": {"cell": {"a": 4.121, "b": 7.19, "c": 6.796}, "sites": [["Zn", "2a", 0, 0.0901, 0], ["Be", "2a", 0, 0.4222, 0.4972], ["Te", "2a", 0, 0.1013, 0.3837], ["Te", "2a", 0, 0.4316, 0.8623]], "relaxed_in": "r²SCAN+rVV10", "starting_structure": "a calculated one from the Alexandria database"}, "values": {"electronic_permittivity": 7.03, "refractive_index": 2.65, "principal_refractive_indices": [2.634, 2.658, 2.662], "birefringence": 0.027, "reflectance_below_the_gap": 0.205, "electronic_polarisability_Å3_per_formula_unit": 16.1, "electronic_permittivity_tensor": [[6.94, 0, 0], [0, 7.08, 0], [0, 0, 7.07]], "born_charges_e": [{"site": "Zn", "mean": 1.88, "tensor": [[1.78, 0, 0], [0, 1.91, -0.01], [0, 0.14, 1.96]]}, {"site": "Be", "mean": 1.49, "tensor": [[1.48, 0, 0], [0, 1.45, 0.01], [0, 0.14, 1.54]]}, {"site": "Te1", "mean": -1.77, "tensor": [[-1.66, 0, 0], [0, -1.89, -0.03], [0, 0, -1.77]]}, {"site": "Te2", "mean": -1.6, "tensor": [[-1.61, 0, 0], [0, -1.47, 0], [0, -0.01, -1.73]]}]}, "ground_state": {"method": "r²SCAN+rVV10", "program": "dft", "energy_above_hull_meV_per_atom": 24, "magnetic_order": "none"}, "notes_on_the_results": {"notes": ["The field's k-mesh was a little too coarse. So HSE06's response is corrected by two thirds of the change that r²SCAN shows from that mesh to a converged one, since HSE06's electronic permittivity changed by about that share in our tests. Uncorrected, the mean electronic permittivity is 6.99."]}, "run_times": {"this_property": ["HSE06 single point (8 atoms, 24 k-points): 15 s on 16 vCPUs (AMD EPYC).", "HSE06 DFPT permittivity and Born charges with their ground state (8 atoms, 24 k-points): 8.6 min on 16 vCPUs (AMD EPYC).", "HSE06 DFPT permittivity and Born charges with their ground state (8 atoms, 108 k-points): 18 min on 32 vCPUs (AMD EPYC).", "r²SCAN DFPT permittivity and Born charges with their ground state (8 atoms, 24 k-points): 82 s on 4 vCPUs (AMD EPYC).", "r²SCAN DFPT permittivity and Born charges with their ground state (8 atoms, 108 k-points): 1.7 min on 16 vCPUs (AMD EPYC).", "r²SCAN DFPT permittivity and Born charges with their ground state (8 atoms, 72 k-points, further k-points of its own for the field's response): 33 s on 16 vCPUs (AMD EPYC).", "Together these used 13 vCPU-hours."]}}